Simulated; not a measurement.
{"formula": "ScZr2AlC", "space_group": "P4/mmm", "property": "orbital make-up of the electronic states", "method": {"name": "r²SCAN, with Löwdin's projections of the states", "program": "our DFT code", "known_error": "In our tests on 61 crystals, our DFT code and VASP agreed within 0.05 eV on a centre and 1 point on a share nine times in ten, but another choice of orbitals often changes a share by 10 to 60% of itself, and typically moves a centre by 0.1 eV, or by 0.3 for an early metal's d and 0.7 for a metal's p."}, "notes": ["Our DFT code projects the states on free atoms' orbitals, made orthogonal by Löwdin's method, and our own script averages over energy, so counts and shares are approximate.", "A shell's centre is the mean energy of the middle 80% of its filled states, over all its element's atoms, and its marks are the means around their 10% and 90% points. Its count includes its share of the bonds, so a formally empty shell has one too.", "Energies are from the Fermi level, and states are counted down to −17 eV. A shell may have gaps between its marks, so its centre is a mean and needn't be a level. Weight in a distant band can pull a mark far out, and the centre too.", "Densities of states are of both spins, and are converged to about 5%, except beside narrow peaks and in dips. Those at the Fermi level are averaged over about 0.1 eV, so beside a steep edge they take in its tail.", "The rest of the states lies in shells that aren't named, such as most elements' outer s, or in no orbital, as between the atoms. Most metals' empty p shells aren't projected on, so their neighbours' counts and shares take in part of that weight.", "The d shell of Sc is wide enough to take in part of the neighbours' states, so its weight in the filled states and at the Fermi level can be too high."], "structure": {"cell": {"a": 4.529, "c": 4.456}, "sites": [["Sc", "1a", 0, 0, 0], ["Zr", "2e", 0, 0.5, 0.5], ["Al", "1c", 0.5, 0.5, 0], ["C", "1b", 0, 0, 0.5]], "relaxed_in": "r²SCAN", "starting_structure": "a calculated one from the Alexandria database"}, "values": {"filled_shells": {"Sc 3d": {"electrons_per_atom": 1.8, "centre_eV": -2.16, "lower_mark_eV": -6.1, "upper_mark_eV": -0.4}, "Zr 4d": {"electrons_per_atom": 3.0, "centre_eV": -2.33, "lower_mark_eV": -6.0, "upper_mark_eV": -0.4}, "Al 3p": {"electrons_per_atom": 2.6, "centre_eV": -2.07, "lower_mark_eV": -3.9, "upper_mark_eV": -1.4}, "C 2p": {"electrons_per_atom": 3.4, "centre_eV": -3.25, "lower_mark_eV": -4.7, "upper_mark_eV": -1.9}}, "states_at_the_fermi_level_per_eV_per_atom": 0.43, "mean_states_per_eV_per_atom_in_ranges_from_the_fermi_level": {"−1.5 to 0 eV": 0.4, "−0.3 to 0 eV": 0.43, "0 to 0.3 eV": 0.45, "0 to 1.5 eV": 0.85}, "shares_at_the_fermi_level_percent": {"Zr 4d": 68, "Sc 3d": 23, "C 2p": 3, "Al 3p": 1, "the rest": 5}, "states_at_the_fermi_level_per_eV_per_atom_of_its_element": {"Sc 3d": 0.49, "Zr 4d": 0.72, "Al 3p": 0.022, "C 2p": 0.054}}, "ground_state": {"method": "r²SCAN", "program": "our DFT code", "energy_above_hull_meV_per_atom": 41, "magnetic_order": "none"}, "notes_on_the_results": {"notes": ["Within 1.5 eV of the Fermi level the density of states, per eV and atom and averaged over about 0.1 eV, is highest (1.92) at +1.25 eV. It stays above half of that from +0.98 to +1.43 eV. Within 1.5 eV of the Fermi level it is lowest (0.19) at −1.15 eV."]}, "run_times": {"this_property": ["Our DFT code, r²SCAN single point with density of states (5 atoms, 8×8×8 k-mesh, 15×15×15 k-mesh for the density of states): 21 s on 4 vCPUs (AMD EPYC)."]}}